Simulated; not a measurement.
{"formula": "La4C2Cl5", "space_group": "Immm", "property": "relaxed structure and formation energy", "method": {"name": "r²SCAN+rVV10", "program": "dft", "known_error": "On compounds with a large volume per atom in our tests, it missed measured formation enthalpies by 0.06 eV per atom and volumes by 1.7% on average. Its competing phases and elements may have used one too. Put on one zero, their energies agreed within 0.13 meV per atom in nine of ten, but about one magnetic run in fifty ended in another state."}, "notes": ["A learned potential took the relaxation's first steps, and DFT finished it. No distortion of lower symmetry was looked for, except any that an order of spins or orbitals brings, so the crystal may be unstable against one.", "The hull is built from a list of measured and predicted phases of these elements, in the same method. Most of those were relaxed by a learned potential and then loosely by DFT, which in a few left the potential's cell as it was.", "The states at the Fermi level are averaged over about 0.1 eV.", "A label such as La1 counts that element's sites, in the structure's order.", "The formation energy is relative to double hcp La, graphite and Cl₂ molecules."], "caution": "Some of these results are doubtful; see the notes after them.", "structure": {"cell": {"a": 3.931, "b": 7.931, "c": 17.285}, "sites": [["La", "4g", 0, 0.286, 0], ["La", "4i", 0, 0, 0.3255], ["C", "4i", 0, 0, 0.4588], ["Cl", "2b", 0, 0.5, 0.5], ["Cl", "8l", 0, 0.2226, 0.1681]], "relaxed_in": "r²SCAN+rVV10", "before_relaxation": {"source": "a calculated one from the Materials Project", "space_group": "Immm", "cell": {"a": 3.95, "b": 7.999, "c": 17.421}, "sites": [["La", "4g", 0, 0.2871, 0], ["La", "4i", 0, 0, 0.3272], ["C", "4i", 0, 0, 0.4591], ["Cl", "2b", 0, 0.5, 0.5], ["Cl", "8l", 0, 0.2257, 0.1678]]}}, "values": {"formation_energy_eV_per_atom": -2.031, "energy_above_hull_meV_per_atom": 0, "cohesive_energy_eV_per_atom": 5.57, "band_gap_eV": 0.0, "states_at_fermi_level_per_eV_per_atom": 0.19, "unenhanced_sommerfeld_coefficient_mJ_per_K2_per_mol_of_atoms": 0.44, "density_g_per_cm3": 4.67, "volume_Å3_per_atom": 24.49, "magnetic_order": "none", "dimensions_of_bonding": 3, "is_polar": false, "nearest_neighbours_Å": {"C–C": 1.42, "La–C": 2.3, "La–Cl": 2.95}, "neighbours": {"La1": "4 C at 2.69 Å, 4 Cl (2 at 2.95 and 2 at 3.00 Å) and 1 La at 3.39 Å", "La2": "1 C at 2.30 Å, 6 Cl (4 at 2.95 and 2 at 3.24 Å) and 6 La (2 at 3.93 and 4 at 3.98 Å)", "C": "1 C at 1.42 Å and 5 La (1 at 2.30 and 4 at 2.69 Å)", "Cl1": "4 La at 3.00 Å", "Cl2": "4 La (3 at 2.95 and 1 at 3.24 Å)"}, "lowest_mixture_of_other_formulas": [{"formula": "La5C2Cl9", "space_group": "P-1", "share_of_atoms": 0.671, "formation_energy_eV_per_atom": -2.356, "structure_is_from": "the Materials Project"}, {"formula": "La2CCl", "space_group": "R-3m", "share_of_atoms": 0.224, "formation_energy_eV_per_atom": -1.303, "structure_is_from": "the Materials Project"}, {"formula": "La2C2Cl", "space_group": "C2/c", "share_of_atoms": 0.105, "formation_energy_eV_per_atom": -1.186, "structure_is_from": "the Materials Project"}], "energy_above_that_mixture_meV_per_atom": -34}, "notes_on_the_results": {"notes": ["Learned potentials relaxed some other structures of this formula and put them higher, and DFT didn't calculate them, so one may still be lower. The nearest is in space group C2/m, and is estimated to lie about 10 meV per atom higher.", "The relaxed crystal is itself among the listed phases, one from the Materials Project, and the Materials Project or the COD lists a sample in its space group.", "No lower state came from starting with parallel spins."]}, "run_times": {"relaxation_and_ground_state": ["r²SCAN+rVV10 single point, 4 runs (11 atoms): from 9 s (64 k-points, light settings) to 15 s (40 k-points, spin-polarised) on 4 vCPUs (AMD EPYC), summing to 48 s.", "r²SCAN+rVV10 single point (11 atoms, 400 k-points): 7 s on 16 vCPUs (AMD EPYC).", "r²SCAN+rVV10 relaxation (11 atoms, 160 k-points, 6 steps): 14 s on 16 vCPUs (AMD EPYC).", "r²SCAN+rVV10 single point with band energies (11 atoms, 200 k-points, bands at 158 k-points): 15 s on 16 vCPUs (AMD EPYC).", "Together these used 13 vCPU-minutes."]}}